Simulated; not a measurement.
{"formula": "RaCuSi2O6", "space_group": "I4/mmm", "property": "magnetic ground state among collinear orders", "method": {"name": "r²SCAN+U (U = 3 eV on Cu)", "program": "dft", "known_error": "It can choose the wrong order, or give one to a crystal that really has none, and on three antiferromagnets of divalent Cu in our tests, r²SCAN with a U made the strongest coupling 1.3 to 1.9 times the measured one."}, "notes": ["The moments are spins alone, and a site's is that within a sphere whose radius is about 0.4 of its atom's shortest bond.", "A label such as O2 counts that element's sites, in the structure's order.", "The values with spin–orbit coupling rest on a further run, with no atom moved and the spins started along c. All the others leave it out.", "Nearly all the compounds of Ra from which the hull is built are copies of like elements' compounds, so a missing competing phase is likelier than usual.", "In our tests on ten oxides and oxychlorides of divalent Cu, the gap in r²SCAN with a U missed measured ones by 0.4 eV on average, and was from 1.0 too narrow to 0.4 too wide."], "caution": "Some of these results are doubtful; see the notes after them.", "structure": {"cell": {"a": 7.154, "c": 11.233}, "sites": [["Ra", "4d", 0, 0.5, 0.25], ["Cu", "4e", 0, 0, 0.3795], ["Si", "8h", 0.2257, 0.2257, 0], ["O", "8i", 0.263, 0, 0], ["O", "16m", 0.1915, 0.1915, 0.3778]], "relaxed_in": "r²SCAN+U (U = 3 eV on Cu)", "starting_structure": "a guess, made by putting other elements into another crystal's structure, with its cell estimated from like compounds, by learned potentials and a fit to DFT's volumes"}, "values": {"magnetic_order": "antiferromagnetic", "kind_of_order_is_decided_in_this_method": true, "net_moment_μB_per_formula_unit": 0.0, "site_moments_μB": {"Cu": [0.7, -0.7], "O2": [0.06, -0.06]}, "with_spin_orbit": {"sizes_of_spin_moments_μB": {"Cu": 0.7}}, "without_it_on_the_same_k_points": {"sizes_of_spin_moments_μB": {"Cu": 0.7}}, "list_of_orders": [{"order": "spins opposed in all of the Cu–Cu pairs at 2.71 Å, none at 5.84 Å and none at 7.15 Å", "energy_meV_per_magnetic_atom": -5.3}, {"order": "the ground state's order (spins opposed in all of the Cu–Cu pairs at 2.71 Å, all at 5.84 Å and none at 7.15 Å)", "energy_meV_per_magnetic_atom": -5.2}, {"order": "spins opposed in all of the Cu–Cu pairs at 2.71 Å, half at 5.84 Å and half at 7.15 Å", "energy_meV_per_magnetic_atom": -4.4}, {"order": "spins opposed in all of the Cu–Cu pairs at 2.71 Å, half at 5.84 Å and all at 7.15 Å", "energy_meV_per_magnetic_atom": -3.5}, {"order": "parallel spins", "energy_meV_per_magnetic_atom": 0}]}, "ground_state": {"method": "r²SCAN+U", "program": "dft", "energy_above_hull_meV_per_atom": 0}, "notes_on_the_results": {"notes": ["By their coarse meshes of k-points, the list's energies can be several meV off.", "Spins are opposed in all of the Cu–Cu pairs at 2.71 Å. The spins form alternating (001) layers, 2.7 to 2.9 Å apart.", "This is the lowest state found from nine collinear starts. The list's distances and energies, per Cu, are from rougher runs with fewer k-points, on the structure relaxed from parallel spins. With the full k-points, and relaxed only where that promised a gain, this state lies 5.2 meV per Cu below parallel spins. Relaxing this order promised next to no gain, so its structure is the one to which the parallel start relaxed. The order that is lowest in the list has no final run to set against this one, so the pattern of the opposed spins is in doubt. The list leaves out further states, from −1.5 up.", "The electrons with a U may settle in several states, and this is the lowest that a search found in this cell."]}}